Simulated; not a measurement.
{"formula": "CsNaPaBr6", "space_group": "P-31c", "property": "orbital make-up of the electronic states", "method": {"name": "r²SCAN+rVV10, with Löwdin's projections of the states", "program": "our DFT code", "known_error": "In our tests on 61 crystals, our DFT code and VASP agreed within 0.05 eV on a centre and 1 point on a share nine times in ten, but another choice of orbitals often changes a share by 10 to 60% of itself, and typically moves a centre by 0.1 eV, or by 0.3 for an early metal's d and 0.7 for a metal's p."}, "notes": ["Our DFT code projects the states on free atoms' orbitals, made orthogonal by Löwdin's method, and our own script averages over energy, so counts and shares are approximate.", "A shell's centre is the mean energy of the middle 80% of its filled states, over all its element's atoms, and its marks are the means around their 10% and 90% points. Its count includes its share of the bonds, so a formally empty shell has one too.", "Energies are from the valence-band top, and states are counted down to −12 eV, or −17 for Cs 5p, Pa 6d and Br 4p. A shell may have gaps between its marks, so its centre is a mean and needn't be a level. Weight in a distant band can pull a mark far out, and the centre too.", "In reality the 5f states of Pa are much changed by spin–orbit coupling and by correlation, which are left out, so their figures are only a rough guide.", "The shares of the highest filled and the lowest empty state are means over any states that are degenerate with them. Those within 0.3 eV can differ, since a flatter band nearby can outweigh that state.", "The rest of the states lies in shells that aren't named, such as most elements' outer s, or in no orbital, as between the atoms. Most metals' empty p shells aren't projected on, so their neighbours' counts and shares take in part of that weight.", "The empty d shell of Cs isn't projected on, so the other atoms' shares take in part of that weight.", "The d shell of Pa is wide enough to take in part of the neighbours' states, so its weight in the filled states can be too high.", "These states are calculated without spin–orbit coupling, which would split Br 4p and Cs 5p.", "The remaining notes are on the crystal's structure and ground state.", "Few compounds of Pa have been made, so a missing competing phase is likelier than usual.", "A partly filled 5f shell has several states in r²SCAN, and a calculation can end in one that is up to 0.1 eV per atom above the lowest, with another gap and another ranking of the magnetic orders.", "r²SCAN puts the filled 5f levels of protactinium too high and the empty ones too low, so the real gap may be much wider than r²SCAN's, as it was by 1.5 to 2 eV in our tests of three dioxides.", "With spin–orbit coupling a gap in r²SCAN+rVV10 is usually too narrow, so it needn't be nearer the real one than the gap without.", "r²SCAN+rVV10 can choose the wrong magnetic order, or give one to a crystal that really has none."], "caution": "The crystal's structure or ground state is in some doubt; see the notes after the results.", "structure": {"cell": {"a": 7.423, "c": 15.668}, "sites": [["Cs", "2b", 0, 0, 0], ["Na", "2c", "1/3", "2/3", 0.25], ["Pa", "2d", "2/3", "1/3", 0.25], ["Br", "12i", 0.0125, 0.3745, 0.6456]], "relaxed_in": "r²SCAN+rVV10", "starting_structure": "a calculated one from the Alexandria database"}, "values": {"filled_shells": {"Cs 5p": {"electrons_per_atom": 6.0, "centre_eV": -8.61, "lower_mark_eV": -8.6, "upper_mark_eV": -8.6}, "Pa 6d": {"electrons_per_atom": 2.2, "centre_eV": null, "lower_mark_eV": null, "upper_mark_eV": -3.5}, "Pa 5f": {"electrons_per_atom": 1.8, "centre_eV": -1.31, "lower_mark_eV": -3.2, "upper_mark_eV": 0.0}, "Br 4p": {"electrons_per_atom": 5.4, "centre_eV": -3.29, "lower_mark_eV": -4.3, "upper_mark_eV": -2.6}}, "shares_within_0.3_eV_of_the_valence_band_top_percent": {"Pa 5f": 99}, "shares_within_0.3_eV_of_the_conduction_band_bottom_percent": {"Pa 5f": 87, "Br 4p": 10, "the rest": 3}, "shares_of_the_highest_filled_state_percent": {"Pa 5f": 99}, "shares_of_the_lowest_empty_state_percent": {"Pa 5f": 88, "Br 4p": 8, "the rest": 4}, "other_spins_edge_below_the_valence_band_top_eV": 2.48, "other_spins_edge_above_the_conduction_band_bottom_eV": 0.42, "top_and_bottom_have_opposite_spins": false}, "ground_state": {"method": "r²SCAN+rVV10", "program": "our DFT code", "energy_above_hull_meV_per_atom": 48, "magnetic_order": "ferromagnetic", "kind_of_order_is_decided_in_this_method": false}, "notes_on_the_results": {"notes": ["Part of Pa 6d lies far down, among the s bands, which pull its lower mark down to −15.6 eV, and can pull its centre too, which comes out at −5.62 eV, so neither is given as a value.", "The highest energy at which Cs 5p holds most of the states is −8.59 eV, and the next band begins 4.00 eV above that.", "The remaining notes are on the crystal's structure and ground state.", "The ground state's moments on protactinium are the spins alone, without the orbital moments that spin–orbit coupling brings. The real moments on protactinium, and their order, may be quite different, or they may vanish.", "The magnetic order is undecided, since the lowest states are too close to rank with confidence. The spins lie 7.4 Å or more apart and hardly couple, so they would be paramagnetic at all but the lowest temperatures."]}, "run_times": {"this_property": ["Our DFT code, r²SCAN+rVV10 single point with density of states (18 atoms, 48 k-points, 324-point k-mesh for the density of states, spin-polarised): 86 s on 16 vCPUs (Intel Xeon)."]}}